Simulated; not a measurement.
{"formula": "FeCo4Ni8", "space_group": "C2/m", "property": "orbital make-up of the electronic states", "method": {"name": "r²SCAN, with Löwdin's projections of the states", "program": "our DFT code", "known_error": "In our tests on 61 crystals, our DFT code and VASP agreed within 0.05 eV on a centre and 1 point on a share nine times in ten, but another choice of orbitals often changes a share by 10 to 60% of itself, and typically moves a centre by 0.1 eV, or by 0.3 for an early metal's d and 0.7 for a metal's p."}, "notes": ["Our DFT code projects the states on free atoms' orbitals, made orthogonal by Löwdin's method, and our own script averages over energy, so counts and shares are approximate.", "A shell's centre is the mean energy of the middle 80% of its filled states, over all its element's atoms, and its marks are the means around their 10% and 90% points. Its count includes its share of the bonds, so a formally empty shell has one too.", "Energies are from the Fermi level, and states are counted down to −12 eV. A shell may have gaps between its marks, so its centre is a mean and needn't be a level. Weight in a distant band can pull a mark far out, and the centre too.", "Densities of states are of both spins, and are converged to about 5%, except beside narrow peaks and in dips. Those at the Fermi level are averaged over about 0.1 eV, so beside a steep edge they take in its tail.", "The rest of the states lies in shells that aren't named, such as most elements' outer s, or in no orbital, as between the atoms. Most metals' empty p shells aren't projected on, so their neighbours' counts and shares take in part of that weight.", "The remaining notes are on the crystal's structure and ground state.", "r²SCAN puts the magnetic metals Cr, Fe and Co too low in energy beside many of their compounds, so one that has been made can seem unstable, most of all where that element is among its competing phases.", "r²SCAN can give a metal moments that are too large, or that the real one lacks, and can choose the wrong order."], "structure": {"cell": {"a": 7.854, "b": 3.466, "c": 10.232, "beta": 94.63}, "sites": [["Fe", "2a", 0, 0, 0], ["Co", "4i", 0.1571, 0, 0.5377], ["Co", "4i", 0.3857, 0, 0.845], ["Ni", "4i", 0.0814, 0, 0.769], ["Ni", "4i", 0.2276, 0, 0.3086], ["Ni", "4i", 0.3061, 0, 0.078], ["Ni", "4i", 0.4635, 0, 0.6151]], "relaxed_in": "r²SCAN", "starting_structure": "a calculated one from the Alexandria database"}, "values": {"filled_shells": {"Fe 3d": {"electrons_per_atom": 6.7, "centre_eV": -3.32, "lower_mark_eV": -5.3, "upper_mark_eV": -1.1}, "Co 3d": {"electrons_per_atom": 7.7, "centre_eV": -2.85, "lower_mark_eV": -4.9, "upper_mark_eV": -0.8}, "Ni 3d": {"electrons_per_atom": 8.8, "centre_eV": -2.37, "lower_mark_eV": -4.4, "upper_mark_eV": -0.9}}, "states_at_the_fermi_level_per_eV_per_atom": 0.82, "mean_states_per_eV_per_atom_in_ranges_from_the_fermi_level": {"−1.5 to 0 eV": 1.53, "−0.3 to 0 eV": 1.0, "0 to 0.3 eV": 0.75, "0 to 1.5 eV": 0.89}, "shares_at_the_fermi_level_percent": {"Ni 3d": 51, "Co 3d": 35, "Fe 3d": 3, "the rest": 11}, "states_at_the_fermi_level_per_eV_per_atom_of_its_element": {"Fe 3d": 0.34, "Co 3d": 0.94, "Ni 3d": 0.68}}, "ground_state": {"method": "r²SCAN", "program": "our DFT code", "energy_above_hull_meV_per_atom": 35, "magnetic_order": "ferromagnetic"}, "notes_on_the_results": {"notes": ["Within 1.5 eV of the Fermi level the density of states, per eV and atom and averaged over about 0.1 eV, is highest (3.20) at −1.30 eV. Within 1.5 eV of the Fermi level it is lowest (0.59) at the upper end of that range."]}, "run_times": {"this_property": ["Our DFT code, r²SCAN single point with density of states (13 atoms, 484 k-points, 3,087-point k-mesh for the density of states, spin-polarised): 5.8 min on 16 vCPUs (Intel Xeon)."]}}